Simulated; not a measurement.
{"material": "amorphous Si₇₃Mg₂₇ oxynitride with 69% N", "family": "silicate glasses and oxynitrides", "design": {"base": "Si", "second": "Mg", "second_percent": 27, "third": null, "third_percent": 0, "fourth": null, "fourth_percent": 0, "nitrogen": 69}, "nominal_atomic_percent": {"Mg": 11.81, "N": 38.82, "O": 17.44, "Si": 31.93}, "method": "One cell of this glass, which learned potentials quenched from the melt and DFT then relaxed. One cell's values scatter about the glass's. Springs kept the hot anions from pairing. So fast a quench leaves more disorder than a real glass has, and the composition may really crystallise or unmix. VASP then calculated the cells in r²SCAN+rVV10 at one k-point, without spin. A cell counts as relaxed if no force is over 0.15 eV/Å. A learned potential proposes how the ions follow a strain or a field, and directions in which it slides are pinned. That can leave one cell's modulus a fifth too high. The moduli are Voigt's averages, an upper bound. Neighbours are counted within 1.32 times the cation's usual distance to its three nearest anions, and their means are over the cations. The mean bond length averages each kind of bond's median. The formation energy is from the elements' crystals and molecules, whose runs had their own cutoff and k-meshes, with no correction. The electrons' responses are plain r²SCAN's. The spectrum is of independent electrons on a finer mesh, with the empty bands raised by HSE06's shift. Tauc's line is fitted where α is 30,000 to 200,000 per cm, and no gap is given where it ends well below the cells' lowest transitions. The index is at 633 nm, from ε∞ in a finite field, with that spectrum's dispersion.", "check_against_measurements": {"summary": "Against measurements on dense films and bulk glasses of oxides and oxynitrides, this method's mean error, and its root-mean-square error in a change, were: density 1% low and 5% (45 cases); Young's modulus 18% low and 21% (29 cases); index 1% high and 3% (34 cases); dielectric constant κ 3% low and 37% (76 cases); Tauc gap 13% low and 23% (31 cases, and 1 with no value). Over amorphous materials of all sorts, they were 1% high and 2% for 50 bond lengths, and 1% high and 13% for 53 coordination numbers. No formation energy or thermal conductivity was compared.", "properties": {"density": {"bar": "met", "least_change_taken_as_resolved": "12%"}, "Young's modulus": {"bar": "missed, with an error in a change of 21% (23% among films), against a bar of 11% and 64% for predicting no change", "least_change_taken_as_resolved": "26%"}, "refractive index": {"bar": "missed, with an error in a change of 4.1% among films, against a bar of 3.5% and 19% for predicting no change", "least_change_taken_as_resolved": "7%"}, "dielectric constant κ": {"bar": "missed, with an error in a change of 37% (45% among films), against a bar of 15% and 90% for predicting no change", "least_change_taken_as_resolved": "57%"}, "Tauc gap": {"bar": "missed, with an error in a change of 23%, against a bar of 9% and 39% for predicting no change", "least_change_taken_as_resolved": "26%"}, "mean bond length": {"bar": "missed, with an error in a change of 2.7% among films, against a bar of 2% and 22% for predicting no change", "least_change_taken_as_resolved": "4%"}, "mean coordination number": {"bar": "missed, with an error in a change of 13% (15% among films), against a bar of 10% and 69% for predicting no change", "least_change_taken_as_resolved": "17%"}}}, "atoms_in_the_cell": {"Mg": 12, "N": 40, "O": 18, "Si": 33}, "density_g_per_cm3": 3.024, "youngs_modulus_gpa": 205.519, "mean_coordination": 4.289, "mean_bond_length_angstrom": 1.855, "formation_energy_ev_per_atom": -1.667, "static_dielectric_constant": 9.25, "refractive_index": 1.917, "tauc_gap_ev": 5.062, "bulk_modulus_gpa": 136.69, "shear_modulus_gpa": 82.246, "electronic_dielectric_constant": 3.583, "hse06_gap_between_levels_at_gamma_ev": 4.169, "failures": [], "structure_from_the_learned_potential": {"cubic_cell_side_angstrom": 10.456, "positions_angstrom": {"Mg": [[0.699, 3.332, 7.951], [2.756, 5.664, 8.715], [4.172, 3.692, 1.871], [2.932, 1.387, 4.335], [6.211, 4.603, 8.16], [2.729, 0.666, 7.488], [0.352, 10.349, 2.859], [2.565, 6.028, 3.11], [5.19, 9.473, 4.512], [5.112, 1.425, 6.231], [0.292, 8.119, 5.042], [7.787, 9.01, 2.537]], "N": [[4.007, 2.191, 0.345], [10.249, 9.567, 8.773], [4.247, 8.571, 2.916], [2.515, 9.14, 9.292], [3.715, 0.035, 5.761], [7.196, 3.532, 9.548], [3.917, 2.376, 7.851], [9.578, 2.066, 8.842], [9.873, 6.026, 2.544], [4.588, 5.22, 3.515], [4.511, 1.661, 2.918], [2.746, 10.377, 1.482], [6.71, 0.092, 6.542], [0.464, 1.571, 4.04], [3.912, 2.963, 5.258], [7.789, 4.324, 6.608], [6.355, 7.359, 1.736], [9.086, 6.617, 5.392], [1.546, 8.756, 6.676], [4.883, 5.026, 6.384], [5.799, 4.928, 1.195], [5.469, 10.173, 0.996], [1.697, 7.625, 1.986], [7.214, 5.997, 3.901], [6.826, 2.077, 1.493], [9.202, 3.951, 4.114], [0.347, 3.437, 1.837], [6.542, 7.145, 6.668], [8.247, 10.01, 0.783], [9.75, 7.672, 0.292], [0.726, 1.269, 6.888], [8.99, 6.458, 8.186], [0.067, 5.093, 10.413], [6.943, 0.855, 9.245], [1.869, 9.359, 4.091], [6.506, 6.33, 9.251], [2.26, 4.555, 7.049], [6.958, 0.362, 3.746], [4.465, 7.606, 0.128], [6.469, 3.085, 4.42]], "O": [[1.512, 6.433, 4.945], [4.079, 7.847, 5.565], [7.3, 8.635, 4.615], [5.073, 9.486, 8.482], [0.396, 10.058, 0.775], [1.072, 6.962, 8.763], [2.001, 3.576, 9.629], [9.737, 8.627, 2.923], [8.196, 4.364, 1.454], [9.371, 10.078, 5.33], [10.424, 4.691, 6.589], [7.601, 8.799, 8.543], [2.606, 4.799, 1.442], [3.965, 7.135, 8.011], [1.554, 0.999, 9.357], [8.695, 1.899, 5.659], [1.423, 4.042, 4.354], [4.309, 4.54, 9.219]], "Si": [[4.071, 8.387, 9.141], [6.229, 1.793, 3.177], [7.994, 3.339, 5.237], [5.963, 5.889, 2.708], [5.04, 4.151, 4.775], [2.76, 9.111, 5.558], [0.027, 7.522, 1.923], [0.119, 0.784, 8.421], [9.534, 9.354, 10.405], [5.81, 6.453, 0.254], [1.361, 5.029, 5.697], [3.712, 3.027, 9.425], [2.628, 8.897, 2.621], [7.974, 2.186, 9.069], [9.008, 5.471, 6.77], [10.105, 6.511, 9.537], [6.914, 0.541, 0.536], [6.931, 3.645, 0.732], [1.201, 8.581, 8.267], [4.815, 6.776, 6.59], [5.08, 8.544, 1.472], [1.41, 4.13, 0.62], [7.424, 7.116, 5.207], [7.681, 10.296, 5.191], [10.169, 1.12, 5.524], [4.201, 0.903, 1.406], [0.24, 3.189, 3.558], [8.914, 5.628, 3.887], [1.875, 10.26, 0.032], [7.407, 7.219, 8.236], [9.717, 4.727, 1.429], [3.666, 3.705, 6.749], [6.604, 10.036, 8.142]]}}, "structure_relaxed_by_dft": {"cubic_cell_side_angstrom": 10.431, "positions_angstrom": {"Mg": [[0.699, 3.33, 7.93], [2.74, 5.659, 8.706], [4.158, 3.693, 1.875], [2.923, 1.376, 4.33], [6.181, 4.595, 8.137], [2.714, 0.657, 7.472], [0.35, 10.318, 2.842], [2.552, 6.008, 3.095], [5.198, 9.435, 4.527], [5.08, 1.42, 6.24], [0.275, 8.114, 5.008], [7.775, 8.995, 2.55]], "N": [[3.981, 2.204, 0.361], [10.217, 9.546, 8.753], [4.248, 8.548, 2.915], [2.506, 9.124, 9.262], [3.704, 0.024, 5.75], [7.178, 3.541, 9.523], [3.908, 2.365, 7.84], [9.563, 2.08, 8.836], [9.863, 5.995, 2.537], [4.574, 5.209, 3.502], [4.501, 1.668, 2.916], [2.737, 10.353, 1.485], [6.683, 0.102, 6.526], [0.471, 1.556, 4.031], [3.91, 2.947, 5.252], [7.779, 4.286, 6.605], [6.355, 7.349, 1.725], [9.066, 6.602, 5.377], [1.532, 8.716, 6.65], [4.881, 5.01, 6.368], [5.776, 4.925, 1.184], [5.448, 10.162, 0.988], [1.706, 7.599, 1.961], [7.195, 5.987, 3.886], [6.811, 2.077, 1.485], [9.186, 3.935, 4.115], [0.341, 3.402, 1.825], [6.527, 7.128, 6.648], [8.224, 9.986, 0.799], [9.717, 7.649, 0.295], [0.723, 1.273, 6.876], [8.97, 6.444, 8.161], [0.056, 5.067, 10.381], [6.94, 0.863, 9.221], [1.854, 9.332, 4.072], [6.488, 6.318, 9.22], [2.264, 4.554, 7.03], [6.954, 0.37, 3.729], [4.458, 7.596, 0.125], [6.457, 3.085, 4.398]], "O": [[1.5, 6.423, 4.913], [4.072, 7.817, 5.544], [7.278, 8.629, 4.6], [5.063, 9.471, 8.465], [0.391, 10.02, 0.779], [1.074, 6.94, 8.752], [1.996, 3.57, 9.593], [9.72, 8.584, 2.935], [8.161, 4.353, 1.474], [9.363, 10.031, 5.326], [10.403, 4.678, 6.566], [7.59, 8.785, 8.521], [2.59, 4.784, 1.438], [3.953, 7.114, 7.989], [1.546, 1.004, 9.342], [8.653, 1.849, 5.614], [1.433, 4.024, 4.336], [4.297, 4.538, 9.197]], "Si": [[4.055, 8.371, 9.113], [6.217, 1.796, 3.163], [7.973, 3.32, 5.221], [5.947, 5.884, 2.696], [5.03, 4.137, 4.759], [2.75, 9.077, 5.538], [0.034, 7.491, 1.916], [0.114, 0.79, 8.408], [9.499, 9.329, 10.38], [5.795, 6.445, 0.247], [1.369, 5.019, 5.676], [3.701, 3.025, 9.406], [2.627, 8.867, 2.615], [7.955, 2.203, 9.027], [8.985, 5.453, 6.75], [10.071, 6.492, 9.515], [6.899, 0.546, 0.536], [6.905, 3.644, 0.727], [1.187, 8.558, 8.239], [4.805, 6.756, 6.575], [5.075, 8.533, 1.469], [1.398, 4.105, 0.615], [7.409, 7.112, 5.187], [7.678, 10.315, 5.184], [10.16, 1.101, 5.51], [4.185, 0.909, 1.406], [0.241, 3.172, 3.552], [8.895, 5.61, 3.875], [1.869, 10.232, 0.034], [7.391, 7.206, 8.211], [9.686, 4.696, 1.425], [3.664, 3.695, 6.738], [6.591, 10.023, 8.123]]}}, "run_times": ["melt and quench on the learned potential PET-MAD-S 1.6 (with VASP's single points, to correct its pressure), 6 runs (98 to 103 atoms): 4,610 to 7,007 s each on 4 vCPUs (AMD EPYC).", "r²SCAN+rVV10 relaxation in VASP, 6 runs (98 to 103 atoms): 186 to 627 s each on 16 vCPUs (AMD EPYC, Intel Xeon).", "r²SCAN response to a field in VASP, 4 runs (98 to 103 atoms): 522 to 1,266 s each on 16 vCPUs (AMD EPYC, Intel Xeon).", "r²SCAN+rVV10 force constants in VASP, 4 runs (98 to 103 atoms): 473 to 819 s each on 16 vCPUs (AMD EPYC).", "r²SCAN+rVV10 elastic constants in VASP, 6 runs (98 to 103 atoms): 565 to 1,083 s each on 16 vCPUs (AMD EPYC, Intel Xeon).", "HSE06 levels in VASP, 4 runs (98 to 103 atoms): 98 to 141 s each on 16 vCPUs (AMD EPYC, Intel Xeon).", "r²SCAN optical spectrum in VASP, 4 runs (98 to 103 atoms): 323 to 524 s each on 16 vCPUs (AMD EPYC, Intel Xeon)."]}